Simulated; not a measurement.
{"material": "NiSb on InAlAs₂(110)", "family": "semiconductors under one contact", "design": {"semiconductor": "InAlAs2", "face": "(110)", "contact": "NiSb"}, "name": "NiSb on InAlAs₂(110)", "semiconductor": "InAlAs2", "semiconductor_face": "(110)", "contact": "NiSb", "contact_structure": "NiAs type", "contact_space_group": "P6_3/mmc", "spin": "none, so any magnetic order is left out", "terminating_element": null, "segregated_element": null, "method": "Periodic cells of alternating semiconductor and contact, each with two interfaces and its own orientation of the contact, which takes the strain. The learned potential PET-MAD chose each cell's endings and arrangement. Our DFT code then relaxed all but the semiconductor's middle in r²SCAN (PAW, 480 eV). A barrier joins r²SCAN's Fermi level to the bulk's HSE06 band edges through the electrostatic potential in that middle, with spin–orbit coupling in the valence edge. It and the interface energy are means of the cell's two interfaces. The interface energy is against the bulk semiconductor and the strained contact, whose strain energy is the learned potential's, at the chemical potentials given, which are in the middle of any range that is left free, and against the pure element for any added atoms. That with no reservoir has each cell at the potentials that favour it least, of those that the two crystals allow with the difference between the two mixed elements held as given. A relaxation has settled once its forces are under 0.12 eV/Å and the next step promises under 0.03 eV, or once they are under 0.35 eV/Å and two steps have gained under 0.03 eV.", "check_against_measurements": {"summary": "The calculated electron barriers were compared with 84 published values, for cleanly laid metals and a few silicides on 16 semiconductors, and their difference between two semiconductors under one contact was 0.42 eV off (root mean square), or 0.38 eV without two partly finished cases. Diamond, SiC, GaN and ZnO were then set aside, as their barriers had been 0.6 to 1.2 eV off in separate checks of changing the contact, and on the other eleven it was 0.30 eV off, against 0.58 eV for predicting none, with barriers that were 0.16 eV too low on average, and nearly 0.4 eV on ZnS, ZnTe and CdTe. The difference between two contacts on one III–V crystal was worse than predicting none, and so was that between two nitrides or other such compounds on Si or Ge. On Ge, counting a later comparison, six of the seven contacts that were calculated under 0.35 eV measure 0.49 to 0.60. The ordered alloys, InAs, GaSb, AlSb, AlP, BP, BAs, BeTe, CdSe, the polar faces of CdS, compound contacts on any of these but Si and Ge, hole barriers, interface energies and the effect of changing the face are unchecked.", "properties": {"electron barrier": {"bar": "missed, with an error in a change of 0.42 eV, against a bar of 0.40 and 1.50 for predicting no change, once two partly finished cases are counted", "least_change_taken_as_resolved": "0.45 eV"}}, "failed": {"a barrier's change between two contacts on one III–V crystal": "an error in a change of 0.22 eV, against a bar of 0.40 and 0.17 for predicting no change", "a barrier's change between two nitrides or other such compounds on Si or Ge": "an error in a change of 0.36 eV, against a bar of 0.40 and 0.26 for predicting no change"}}, "notes": ["with one cell, the barrier is that of the arrangement found, and another search could give a different one", "arsenic's chemical potential is against its layers as r²SCAN relaxed them, which lie much further apart than in grey arsenic", "every interface is clean and at 0 K; the search lets the outer 3 to 4 Å of each crystal mix, which for a reactive metal can take up most or all of the contact, as that may be only 11 Å thick", "the search is short and can miss the lowest arrangement, and the barriers have no image lowering or band bending", "the k-mesh is shifted to leave out the zone's centre, so states at a band's very edge aren't sampled; a negative barrier means that the Fermi level lies in the band, and its size is rough", "VASP supplied the band edges' small steps from the k-mesh to the true extrema, and the spin–orbit shift", "the two mixed elements' chemical potentials differ as the energies of formation of InAs and AlAs do, or as nearly as the contact allows", "InAlAs₂ is an ordered crystal, which stands for the alloy with equal parts"], "electron_barrier_eV": 0.62, "hole_barrier_eV": 0.74, "hse06_band_gap_eV": 1.36, "interface_energy_J_per_m2": 0.87, "interface_energy_with_no_reservoir_J_per_m2": 0.95, "values_are": "means over the cells", "cells_without_a_result": 0, "barrier_standard_error_eV": 0.14, "barrier_standard_error_is": "from the 0.14 eV by which such a contact's cells usually scatter", "chemical_potentials_against_the_elements_eV": {"In": -0.37, "Al": -0.85, "As": -0.37, "Ni": -0.25, "Sb": -0.25}, "cells": [{"contact_face": "(10-11)", "contact_strains_percent": [5.7, -4.0], "area_angstrom2": 98.1, "formula": "Al24As52In28Ni36Sb40", "electron_barrier_eV": 0.62, "hole_barrier_eV": 0.74, "interface_energy_J_per_m2": 0.87, "rough_electron_barriers_at_the_semiconductors_upper_and_lower_faces_from_the_field_in_its_middle_eV": [0.69, 0.56], "k_mesh": [4, 2, 1], "largest_force_eV_per_angstrom": 0.056, "relaxation_settled": true, "thickest_mixed_layer_angstrom": 0.0, "contact_atoms": 76, "contact_atoms_over_3.6_angstrom_from_the_semiconductors": 52, "structure_from_the_learned_potential": {"lattice_angstrom": [[8.311, 0.0, 0.0], [0.0, 11.803, 0.0], [-2.107, 3.342, 41.235]], "species": ["Sb", "Sb", "Sb", "Sb", "Ni", "Ni", "Ni", "Ni", "Sb", "Sb", "Sb", "Sb", "Ni", "Ni", "Ni", "Ni", "Sb", "Sb", "Sb", "Sb", "Ni", "Ni", "Ni", "Ni", "Sb", "Sb", "Sb", "Sb", "As", "As", "As", "As", "In", "In", "In", "In", "Al", "Al", "Al", "Al", "As", "As", "As", "As", "As", "As", "As", "As", "In", "In", "In", "In", "Al", "Al", "Al", "Al", "As", "As", "As", "As", "As", "As", "As", "As", "In", "In", "In", "In", "Al", "As", "Al", "As", "Al", "As", "Al", "As", "As", "As", "As", "As", "In", "In", "In", "In", "Al", "As", "Al", "As", "Al", "As", "Al", "As", "As", "As", "As", "As", "In", "In", "In", "In", "Al", "As", "Al", "As", "Al", "As", "Al", "As", "As", "As", "As", "As", "In", "In", "In", "In", "Al", "Al", "Al", "Al", "As", "As", "As", "As", "As", "As", "As", "As", "In", "In", "In", "In", "Sb", "Sb", "Sb", "Sb", "Ni", "Ni", "Ni", "Ni", "Sb", "Sb", "Sb", "Sb", "Ni", "Ni", "Ni", "Ni", "Sb", "Sb", "Sb", "Sb", "Ni", "Ni", "Ni", "Ni", "Sb", "Sb", "Sb", "Sb", "Ni", "Ni", "Ni", "Ni", "Sb", "Sb", "Sb", "Sb", "Ni", "Ni", "Ni", "Ni", "Sb", "Sb", "Sb", "Sb", "Ni", "Ni", "Ni", "Ni"], "cartesian_positions_angstrom": [[3.077, 1.958, -18.958], [5.255, 7.86, -18.957], [7.233, 1.958, -18.958], [1.099, 7.86, -18.957], [5.23, 3.573, -18.863], [1.074, 3.573, -18.863], [3.103, 9.474, -18.863], [7.259, 9.474, -18.863], [0.988, 11.092, -18.546], [7.343, 5.191, -18.546], [5.144, 11.092, -18.546], [3.188, 5.191, -18.546], [5.056, 1.554, -17.34], [0.901, 1.554, -17.34], [3.278, 7.457, -17.339], [7.434, 7.457, -17.339], [5.41, 3.897, -16.345], [7.082, 9.799, -16.345], [2.926, 9.799, -16.345], [1.254, 3.897, -16.345], [4.936, 11.287, -15.85], [3.403, 5.387, -15.849], [0.78, 11.287, -15.85], [7.559, 5.387, -15.849], [7.034, 1.125, -15.675], [5.459, 7.025, -15.674], [1.303, 7.025, -15.674], [2.878, 1.125, -15.675], [0.166, 10.542, -13.573], [4.322, 10.542, -13.573], [4.012, 4.642, -13.569], [8.168, 4.642, -13.569], [2.009, 2.987, -13.422], [6.164, 2.987, -13.422], [6.324, 8.886, -13.42], [2.168, 8.886, -13.42], [8.315, 11.8, -11.448], [4.16, 11.8, -11.448], [0.007, 5.898, -11.444], [4.163, 5.898, -11.444], [2.07, 1.326, -11.41], [6.225, 1.326, -11.41], [6.255, 7.226, -11.408], [2.099, 7.226, -11.408], [4.146, 10.458, -9.361], [8.302, 10.458, -9.362], [0.02, 4.553, -9.36], [4.176, 4.553, -9.361], [2.096, 2.953, -9.337], [6.224, 8.856, -9.339], [6.251, 2.952, -9.336], [2.069, 8.856, -9.339], [4.155, 11.8, -7.273], [4.161, 5.896, -7.273], [0.005, 5.896, -7.273], [8.31, 11.8, -7.273], [2.079, 1.342, -7.268], [2.082, 7.245, -7.272], [6.237, 7.244, -7.272], [6.235, 1.342, -7.268], [8.311, 10.455, -5.194], [8.311, 4.554, -5.194], [4.156, 10.455, -5.194], [4.156, 4.554, -5.194], [6.233, 8.852, -5.194], [6.233, 2.951, -5.194], [2.078, 8.852, -5.194], [2.078, 2.951, -5.194], [8.311, 0.0, -3.117], [6.233, 7.249, -3.117], [8.311, 5.901, -3.117], [6.233, 1.348, -3.117], [4.156, 0.0, -3.117], [2.078, 7.249, -3.117], [4.156, 5.901, -3.117], [2.078, 1.348, -3.117], [8.311, 10.455, -1.039], [8.311, 4.554, -1.039], [4.156, 10.455, -1.039], [4.156, 4.554, -1.039], [6.233, 8.852, -1.039], [6.233, 2.951, -1.039], [2.078, 8.852, -1.039], [2.078, 2.951, -1.039], [8.311, 0.0, 1.039], [6.233, 7.249, 1.039], [8.311, 5.901, 1.039], [6.233, 1.348, 1.039], [4.156, 0.0, 1.039], [2.078, 7.249, 1.039], [4.156, 5.901, 1.039], [2.078, 1.348, 1.039], [8.311, 10.455, 3.117], [8.311, 4.554, 3.117], [4.156, 10.455, 3.117], [4.156, 4.554, 3.117], [6.233, 8.852, 3.117], [6.233, 2.951, 3.117], [2.078, 8.852, 3.117], [2.078, 2.951, 3.117], [8.311, 0.0, 5.194], [6.233, 7.249, 5.194], [8.311, 5.901, 5.194], [6.233, 1.348, 5.194], [4.156, 0.0, 5.194], [2.078, 7.249, 5.194], [4.156, 5.901, 5.194], [2.078, 1.348, 5.194], [4.158, 4.53, 7.239], [0.002, 4.53, 7.239], [4.15, 10.431, 7.242], [-0.006, 10.431, 7.239], [6.225, 8.83, 7.304], [6.237, 2.931, 7.303], [2.081, 2.931, 7.303], [2.069, 8.83, 7.304], [4.133, 5.883, 9.285], [8.289, 5.884, 9.284], [0.016, 11.784, 9.284], [4.172, 11.785, 9.287], [6.206, 7.224, 9.407], [6.255, 1.324, 9.406], [2.099, 1.324, 9.405], [2.051, 7.223, 9.407], [8.19, 4.453, 11.273], [4.034, 4.453, 11.274], [4.267, 10.35, 11.272], [0.112, 10.35, 11.27], [6.017, 2.763, 11.62], [6.434, 8.665, 11.622], [2.279, 8.664, 11.621], [1.862, 2.763, 11.619], [0.589, 5.894, 13.478], [4.744, 5.894, 13.478], [3.539, 11.799, 13.467], [7.696, 11.799, 13.466], [6.878, 7.43, 13.914], [2.723, 7.43, 13.913], [5.556, 1.526, 13.913], [1.401, 1.527, 13.913], [7.587, 3.019, 14.336], [3.432, 3.019, 14.336], [4.844, 8.922, 14.336], [0.688, 8.922, 14.336], [5.164, 11.214, 15.352], [1.01, 11.214, 15.351], [7.254, 5.313, 15.349], [3.098, 5.313, 15.348], [7.174, 7.558, 16.57], [3.018, 7.558, 16.57], [5.252, 1.656, 16.569], [1.097, 1.656, 16.569], [7.298, 3.29, 16.857], [5.13, 9.192, 16.858], [0.974, 9.192, 16.858], [3.143, 3.29, 16.856], [5.196, 4.908, 16.963], [1.04, 4.908, 16.964], [7.229, 10.809, 16.962], [3.073, 10.809, 16.962], [3.155, 1.235, 18.224], [7.311, 1.235, 18.224], [5.116, 7.136, 18.224], [0.96, 7.136, 18.224], [1.041, 9.407, 19.437], [5.196, 9.407, 19.437], [3.077, 3.506, 19.436], [7.233, 3.506, 19.436], [3.109, 10.996, 19.602], [7.264, 10.996, 19.602], [5.166, 5.094, 19.602], [1.011, 5.094, 19.602], [1.049, 0.804, 19.801], [5.204, 0.804, 19.801], [3.068, 6.705, 19.801], [7.224, 6.705, 19.801], [5.127, 3.079, 21.028], [0.972, 3.079, 21.028], [7.302, 8.981, 21.028], [3.147, 8.981, 21.028]]}, "structure_relaxed_in_r2scan": {"lattice_angstrom": [[8.311, 0.0, 0.0], [0.0, 11.803, 0.0], [-2.108, 3.321, 41.26]], "species": ["Sb", "Sb", "Sb", "Sb", "Ni", "Ni", "Ni", "Ni", "Sb", "Sb", "Sb", "Sb", "Ni", "Ni", "Ni", "Ni", "Sb", "Sb", "Sb", "Sb", "Ni", "Ni", "Ni", "Ni", "Sb", "Sb", "Sb", "Sb", "As", "As", "As", "As", "In", "In", "In", "In", "Al", "Al", "Al", "Al", "As", "As", "As", "As", "As", "As", "As", "As", "In", "In", "In", "In", "Al", "Al", "Al", "Al", "As", "As", "As", "As", "As", "As", "As", "As", "In", "In", "In", "In", "Al", "As", "Al", "As", "Al", "As", "Al", "As", "As", "As", "As", "As", "In", "In", "In", "In", "Al", "As", "Al", "As", "Al", "As", "Al", "As", "As", "As", "As", "As", "In", "In", "In", "In", "Al", "As", "Al", "As", "Al", "As", "Al", "As", "As", "As", "As", "As", "In", "In", "In", "In", "Al", "Al", "Al", "Al", "As", "As", "As", "As", "As", "As", "As", "As", "In", "In", "In", "In", "Sb", "Sb", "Sb", "Sb", "Ni", "Ni", "Ni", "Ni", "Sb", "Sb", "Sb", "Sb", "Ni", "Ni", "Ni", "Ni", "Sb", "Sb", "Sb", "Sb", "Ni", "Ni", "Ni", "Ni", "Sb", "Sb", "Sb", "Sb", "Ni", "Ni", "Ni", "Ni", "Sb", "Sb", "Sb", "Sb", "Ni", "Ni", "Ni", "Ni", "Sb", "Sb", "Sb", "Sb", "Ni", "Ni", "Ni", "Ni"], "cartesian_positions_angstrom": [[3.066, 1.955, -18.968], [5.268, 7.857, -18.97], [7.222, 1.955, -18.969], [1.112, 7.857, -18.97], [5.22, 3.557, -18.886], [1.064, 3.557, -18.886], [3.114, 9.458, -18.887], [7.27, 9.458, -18.887], [1.007, 11.076, -18.558], [7.327, 5.175, -18.558], [5.163, 11.076, -18.558], [3.171, 5.175, -18.558], [5.026, 1.528, -17.342], [0.871, 1.528, -17.342], [3.308, 7.43, -17.342], [7.464, 7.43, -17.342], [5.419, 3.852, -16.367], [7.069, 9.754, -16.368], [2.913, 9.754, -16.368], [1.264, 3.852, -16.367], [4.924, 11.258, -15.854], [3.409, 5.358, -15.855], [0.768, 11.258, -15.854], [7.564, 5.358, -15.854], [7.016, 1.071, -15.655], [5.473, 6.973, -15.655], [1.317, 6.973, -15.655], [2.86, 1.071, -15.655], [0.161, 10.554, -13.559], [4.317, 10.554, -13.559], [4.013, 4.654, -13.558], [8.169, 4.654, -13.558], [2.004, 3.004, -13.44], [6.159, 3.004, -13.44], [6.326, 8.903, -13.439], [2.17, 8.903, -13.439], [8.319, 11.821, -11.442], [4.164, 11.821, -11.442], [0.005, 5.92, -11.441], [4.16, 5.92, -11.441], [2.072, 1.356, -11.409], [6.227, 1.356, -11.409], [6.252, 7.257, -11.408], [2.097, 7.257, -11.407], [4.145, 10.468, -9.358], [8.301, 10.468, -9.358], [0.019, 4.566, -9.358], [4.175, 4.566, -9.358], [2.095, 2.969, -9.34], [6.225, 8.872, -9.34], [6.251, 2.969, -9.34], [2.069, 8.872, -9.34], [4.155, 11.807, -7.273], [4.162, 5.906, -7.273], [0.006, 5.906, -7.273], [8.31, 11.807, -7.273], [2.079, 1.354, -7.273], [2.082, 7.255, -7.274], [6.237, 7.255, -7.274], [6.234, 1.354, -7.273], [8.311, 10.455, -5.194], [8.311, 4.554, -5.194], [4.156, 10.455, -5.194], [4.156, 4.554, -5.194], [6.233, 8.852, -5.194], [6.233, 2.951, -5.194], [2.078, 8.852, -5.194], [2.078, 2.951, -5.194], [8.311, 0.0, -3.117], [6.233, 7.249, -3.117], [8.311, 5.901, -3.117], [6.233, 1.348, -3.117], [4.156, 0.0, -3.117], [2.078, 7.249, -3.117], [4.156, 5.901, -3.117], [2.078, 1.348, -3.117], [8.311, 10.455, -1.039], [8.311, 4.554, -1.039], [4.156, 10.455, -1.039], [4.156, 4.554, -1.039], [6.233, 8.852, -1.039], [6.233, 2.951, -1.039], [2.078, 8.852, -1.039], [2.078, 2.951, -1.039], [8.311, 0.0, 1.039], [6.233, 7.249, 1.039], [8.311, 5.901, 1.039], [6.233, 1.348, 1.039], [4.156, 0.0, 1.039], [2.078, 7.249, 1.039], [4.156, 5.901, 1.039], [2.078, 1.348, 1.039], [8.311, 10.455, 3.117], [8.311, 4.554, 3.117], [4.156, 10.455, 3.117], [4.156, 4.554, 3.117], [6.233, 8.852, 3.117], [6.233, 2.951, 3.117], [2.078, 8.852, 3.117], [2.078, 2.951, 3.117], [8.311, 0.0, 5.194], [6.233, 7.249, 5.194], [8.311, 5.901, 5.194], [6.233, 1.348, 5.194], [4.156, 0.0, 5.194], [2.078, 7.249, 5.194], [4.156, 5.901, 5.194], [2.078, 1.348, 5.194], [4.155, 4.517, 7.227], [-0.001, 4.517, 7.227], [4.151, 10.419, 7.228], [-0.005, 10.419, 7.227], [6.228, 8.825, 7.308], [6.233, 2.924, 7.308], [2.078, 2.924, 7.308], [2.072, 8.825, 7.308], [4.133, 5.87, 9.273], [8.289, 5.87, 9.273], [0.014, 11.771, 9.274], [4.169, 11.771, 9.274], [6.21, 7.212, 9.391], [6.248, 1.312, 9.392], [2.092, 1.312, 9.392], [2.054, 7.212, 9.391], [8.176, 4.436, 11.262], [4.02, 4.436, 11.262], [4.272, 10.335, 11.262], [0.116, 10.335, 11.262], [6.01, 2.748, 11.625], [6.436, 8.647, 11.626], [2.28, 8.647, 11.626], [1.855, 2.748, 11.625], [0.513, 5.978, 13.421], [4.669, 5.978, 13.421], [3.616, 11.881, 13.416], [7.772, 11.881, 13.416], [6.834, 7.457, 13.951], [2.678, 7.457, 13.951], [5.605, 1.555, 13.949], [1.449, 1.555, 13.949], [7.626, 3.068, 14.355], [3.47, 3.068, 14.354], [4.812, 8.97, 14.355], [0.656, 8.97, 14.354], [5.115, 11.239, 15.392], [0.96, 11.239, 15.392], [7.311, 5.338, 15.39], [3.155, 5.338, 15.389], [7.176, 7.584, 16.593], [3.02, 7.584, 16.593], [5.255, 1.682, 16.592], [1.099, 1.682, 16.592], [7.322, 3.31, 16.894], [5.109, 9.211, 16.895], [0.953, 9.211, 16.895], [3.166, 3.31, 16.893], [5.226, 4.926, 16.958], [1.07, 4.926, 16.958], [7.203, 10.828, 16.957], [3.047, 10.828, 16.957], [3.136, 1.235, 18.26], [7.292, 1.235, 18.26], [5.137, 7.136, 18.26], [0.982, 7.136, 18.26], [1.034, 9.393, 19.471], [5.189, 9.393, 19.471], [3.084, 3.492, 19.47], [7.24, 3.492, 19.47], [3.101, 10.974, 19.614], [7.257, 10.974, 19.614], [5.172, 5.073, 19.615], [1.017, 5.073, 19.615], [1.036, 0.788, 19.82], [5.192, 0.788, 19.82], [3.081, 6.689, 19.821], [7.237, 6.689, 19.821], [5.131, 3.062, 21.05], [0.975, 3.062, 21.05], [7.298, 8.963, 21.051], [3.142, 8.963, 21.051]]}}], "notes_on_the_results": {"notes": ["the search could add or remove atoms at the chemical potentials given, as if from a reservoir, and the interface energy includes what that gained; had the two crystals been their only source, with pure elements left over or the alloy's proportions shifted, the same cells would give 0.95 J/m², or less if those elements reacted in turn"]}, "run_times": ["structure search with the learned potential PET-MAD (180 atoms): 857 s on 16 vCPUs (AMD EPYC).", "r²SCAN relaxation in our DFT code (180 atoms): 234 s on 60 vCPUs (AMD EPYC).", "r²SCAN single point in our DFT code (180 atoms): 470 s on 60 vCPUs (AMD EPYC)."]}